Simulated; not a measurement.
{"formula": "PtCu", "space_group": "P-6m2", "property": "orbital make-up of the electronic states", "method": {"name": "r²SCAN, with Löwdin's projections of the states", "program": "our DFT code", "known_error": "In our tests on 61 crystals, our DFT code and VASP agreed within 0.05 eV on a centre and 1 point on a share nine times in ten, but another choice of orbitals often changes a share by 10 to 60% of itself, and typically moves a centre by 0.1 eV, or by 0.3 for an early metal's d and 0.7 for a metal's p."}, "notes": ["Our DFT code projects the states on free atoms' orbitals, made orthogonal by Löwdin's method, and our own script averages over energy, so counts and shares are approximate.", "A shell's centre is the mean energy of the middle 80% of its filled states, over all its element's atoms, and its marks are the means around their 10% and 90% points. Its count includes its share of the bonds, so a formally empty shell has one too.", "Energies are from the Fermi level, and states are counted down to −12 eV. A shell may have gaps between its marks, so its centre is a mean and needn't be a level. Weight in a distant band can pull a mark far out, and the centre too.", "Densities of states are of both spins, and are converged to about 5%, except beside narrow peaks and in dips. Those at the Fermi level are averaged over about 0.1 eV, so beside a steep edge they take in its tail.", "The rest of the states lies in shells that aren't named, such as most elements' outer s, or in no orbital, as between the atoms. Most metals' empty p shells aren't projected on, so their neighbours' counts and shares take in part of that weight.", "These states are calculated without spin–orbit coupling, which would split Pt 5d."], "structure": {"cell": {"a": 2.71, "c": 4.295}, "sites": [["Pt", "1a", 0, 0, 0], ["Cu", "1d", "1/3", "2/3", 0.5]], "relaxed_in": "r²SCAN", "starting_structure": "a calculated one from the Open Quantum Materials Database"}, "values": {"filled_shells": {"Pt 5d": {"electrons_per_atom": 9.1, "centre_eV": -3.48, "lower_mark_eV": -6.0, "upper_mark_eV": -0.8}, "Cu 3d": {"electrons_per_atom": 9.8, "centre_eV": -2.28, "lower_mark_eV": -4.0, "upper_mark_eV": -1.0}}, "states_at_the_fermi_level_per_eV_per_atom": 0.39, "mean_states_per_eV_per_atom_in_ranges_from_the_fermi_level": {"−1.5 to 0 eV": 1.52, "−0.3 to 0 eV": 0.41, "0 to 0.3 eV": 0.38, "0 to 1.5 eV": 0.35}, "shares_at_the_fermi_level_percent": {"Pt 5d": 61, "Cu 3d": 14, "the rest": 25}, "states_at_the_fermi_level_per_eV_per_atom_of_its_element": {"Pt 5d": 0.48, "Cu 3d": 0.11}}, "ground_state": {"method": "r²SCAN", "program": "our DFT code", "energy_above_hull_meV_per_atom": 23, "magnetic_order": "none"}, "notes_on_the_results": {"notes": ["Within 1.5 eV of the Fermi level the density of states, per eV and atom and averaged over about 0.1 eV, is highest (2.41) at −1.25 eV. Within 1.5 eV of the Fermi level it is lowest (0.30) at the upper end of that range.", "The remaining notes are on the crystal's structure and ground state.", "The crystal lies 23 meV per atom above another structure of this formula, one from the Materials Project in space group R-3m."]}, "run_times": {"this_property": ["Our DFT code, r²SCAN single point with density of states (2 atoms, 1,800 k-points, 11,760-point k-mesh for the density of states): 17 s on 4 vCPUs (Intel Xeon)."]}}